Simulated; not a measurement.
{"formula": "WAl4", "space_group": "Cm", "property": "relaxed structure and ground state", "method": {"name": "B3LYP", "program": "dft", "in_general": "The crystal is relaxed with density functional theory in a plane-wave PAW code, using B3LYP, a hybrid functional that was fitted to molecules, with a fifth of exact exchange, with spin. DFT starts from a learned potential's guess (PET-MAD or PET-OMat) where that lies near the starting structure, and from the starting structure too where the guess goes far. A few collinear magnetic orders are tried wherever a moment survives, and the relaxation keeps the starting symmetry unless such an order lowers it. All this is at 0 K, for perfectly ordered crystals, without zero-point energy, spin–orbit coupling, a Hubbard U or long-range dispersion forces. Here r²SCAN relaxes each crystal first and searches its magnetic orders. B3LYP then relaxes it again on a coarser k-mesh, and its energy is corrected to the usual mesh by the change that r²SCAN shows between the two. In HSE06, where we tested it, that leaves an error of about 2 meV per atom in an insulator, and up to 20 in a metal. Where both functionals give a crystal no moments and a gap of over 0.15 eV, and r²SCAN shows that the coarser mesh displaces its structure, that is corrected in the same way."}, "notes": ["B3LYP began from r²SCAN's result, and ran on a coarser k-mesh. Its energy is corrected to the usual mesh by the change that r²SCAN shows between the two, which in a metal leaves it uncertain by 5 to 20 meV per atom."], "values": {"volume_Å3_per_atom": 16.41, "density_g_per_cm3": 5.9, "formation_energy_eV_per_atom": -0.269, "band_gap_eV": 0.0, "magnetic_order": "ferromagnetic", "net_spin_moment_μB_per_formula_unit": 0.16, "largest_atomic_spin_moment_μB": 0.1}, "structure": {"cell": {"a": 5.29, "b": 17.966, "c": 5.265, "beta": 100.31}, "sites": [["W", "2a", 0, 0, 0], ["W", "4b", 0.1503, 0.3619, 0.6504], ["Al", "2a", 0.485, 0, 0.8386], ["Al", "2a", 0.839, 0, 0.482], ["Al", "4b", 0.17, 0.117, 0.7757], ["Al", "4b", 0.3134, 0.2395, 0.399], ["Al", "4b", 0.2895, 0.3806, 0.1724], ["Al", "4b", 0.3185, 0.0772, 0.3072], ["Al", "4b", 0.4579, 0.2511, 0.907]], "relaxed_in": "B3LYP", "starting_structure": "a calculated one from the Materials Project", "before_relaxation": {"space_group": "Cm", "cell": {"a": 5.238, "b": 17.684, "c": 5.199, "beta": 99.7}, "sites": [["W", "2a", 0, 0, 0], ["W", "4b", 0.1607, 0.3634, 0.6632], ["Al", "2a", 0.486, 0, 0.8409], ["Al", "2a", 0.8436, 0, 0.4792], ["Al", "4b", 0.1753, 0.1183, 0.7773], ["Al", "4b", 0.2987, 0.2342, 0.4128], ["Al", "4b", 0.3148, 0.3754, 0.1868], ["Al", "4b", 0.3345, 0.077, 0.3039], ["Al", "4b", 0.4672, 0.2497, 0.9216]]}}, "notes_on_the_results": {"notes": ["Relaxed WAl₄: space group Cm, 15 atoms in the primitive cell, 16.41 Å³ per atom, 5.90 g/cm³", "Neighbours: W1 has 10 Al at 2.53 to 2.84 Å and 2 W at 3.43 Å. W2 has 11 Al at 2.53 to 2.87 Å and 1 W at 3.43 Å. Al1 and Al2 have 9 Al at 2.67 to 3.17 Å and 4 W at 2.70 to 2.87 Å. Al3 and Al5 have 3 W at 2.65 to 2.77 Å and 8 Al at 2.67 to 3.15 Å. Al4 has 8 Al at 2.66 to 3.15 Å and 2 W at 2.72 and 2.78 Å. Al6 has 2 W at 2.53 Å and 10 Al at 2.77 to 3.17 Å [distorted icosahedron]. Al7 has 9 Al at 2.65 to 3.12 Å and 2 W at 2.73 and 2.77 Å.", "Formation energy: −0.269 eV per atom, from bcc W (space group Im-3m) and fcc Al (space group Fm-3m).", "Magnetism: ferromagnetic, with a net moment of 0.16 μB per formula unit (μ₀M = 0.022 T). The moments within atomic spheres, whose radii are about 0.4 of each atom's shortest bond and so grow with it, are W2 0.10 μB. r²SCAN gives smaller moments or none. These came from a start with parallel high spins in B3LYP. Opposed spins of that size weren't tried, so they may lie lower.", "r²SCAN had relaxed the crystal to 15.85 Å³ per atom.", "Band gap (B3LYP): none, so it is a metal."]}, "run_times": {"this_calculation": ["r²SCAN single point, 8 runs (15 atoms): from 13 s (60 k-points) to 31 s (60 k-points, spin-polarised) on 4 vCPUs (AMD EPYC), summing to 2.8 min.", "r²SCAN single point, 11 runs: from 9 s (15 atoms, 162 k-points, spin-polarised, light settings) to 41 s (15 atoms, 400 k-points, spin-polarised) on 16 vCPUs, summing to 3.5 min.", "r²SCAN relaxation (15 atoms, 216 k-points, 6 steps): 12 s on 16 vCPUs (AMD EPYC).", "B3LYP single point, 3 runs (15 atoms, 60 k-points): from 9.2 min to 18 min (spin-polarised) on 16 vCPUs (Intel Xeon), summing to 37 min.", "B3LYP relaxation, 2 runs (15 atoms, 60 k-points, 7 steps): 25 min (spin-polarised) and 28 min on 16 vCPUs (Intel Xeon).", "Together these used 25 vCPU-hours."]}}